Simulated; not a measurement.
{"formula": "LaPtGa2Al", "space_group": "Imm2", "property": "plasma frequency and Fermi velocity", "method": {"name": "r²SCAN", "program": "The DFT code and BoltzTraP2 26.3.1", "known_error": "In our tests on 28 metals, its plasma frequencies missed the measured ones by 13% in the median and were mostly too high, most of all in the magnets Fe and FeSn, at 1.7 and 2.6 times the measured."}, "notes": ["BoltzTraP2 interpolated the bands from 320 irreducible k-points. The sums over the Fermi surface are at 300 K, without spin–orbit coupling. The plasma frequency is Drude's, unscreened. All electrons are taken to have one mean free path λ, which isn't calculated. Correlations that make electrons heavier are left out."], "structure": {"cell": {"a": 4.287, "b": 4.359, "c": 10.728}, "sites": [["La", "2a", 0, 0, 0], ["Pt", "2a", 0, 0, 0.3589], ["Ga", "2a", 0, 0, 0.5919], ["Ga", "2b", 0, 0.5, 0.2413], ["Al", "2b", 0, 0.5, 0.7434]], "relaxed_in": "r²SCAN", "starting_structure": "a calculated one from the Alexandria database"}, "values": {"plasma_frequency_eV": 4.57, "rms_fermi_velocity_1e5_m_per_s": 5.92, "resistivity_times_mean_free_path_1e-16_ohm_m2": 14.8, "lowest_plasma_frequency_eV": 3.94, "highest_plasma_frequency_eV": 4.88, "resistivity_times_mean_free_path_along_best_axis_1e-16_ohm_m2": 13.2, "resistivity_times_mean_free_path_along_worst_axis_1e-16_ohm_m2": 18.6}, "ground_state": {"method": "r²SCAN", "program": "dft", "energy_above_hull_meV_per_atom": 20, "magnetic_order": "none"}, "notes_on_the_results": {"notes": ["The plasma frequency is 4.88 eV along a, 4.81 along b and 3.94 along c, with a root mean square of 4.57. On their own k-mesh, these sums have 0.46 states per eV and atom at the Fermi level.", "The resistivity times λ is 13.2 × 10⁻¹⁶ Ω m² along a, 13.7 along b and 18.6 along c, with a harmonic mean of 14.8."]}, "run_times": {"this_property": ["r²SCAN single point with band energies, 3 runs (5 atoms, 480 k-points): from 14 s to 28 s (both of those: bands at 320 k-points) on 4 vCPUs (AMD EPYC), summing to 63 s.", "BoltzTraP2, band interpolation and Boltzmann transport, 2 runs (5 atoms, 3 bands): 8 s (152 irreducible k-points) and 9 s (320 irreducible k-points) on 4 vCPUs (AMD EPYC).", "Together these used 5.3 vCPU-minutes."]}}